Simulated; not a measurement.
{"formula": "V2MoF8", "space_group": "C2/m", "property": "lattice thermal conductivity", "of": {"temperature_K": 600}, "method": {"name": "the phonons' Boltzmann equation with three-phonon, four-phonon and isotope scattering but none by electrons or spins, and wave-like tunnelling between branches, on forces from r²SCAN+U", "program": "The DFT code, phono3py 4.13 and FourPhonon 1.3, with our own scripts for the force constants", "known_error": "In our test on six metals, against the lattice's part in published calculations that have the electrons' scattering, three came within 15% and three were about 2 to 4 times too high, and four carbides and nitrides that we checked for their high values were 4 to 9 times too high."}, "notes": ["The crystal is taken as perfectly ordered, and any mixing of its elements on one kind of site, as in a solid solution, would usually lower the conductivity, and greatly if their masses differ widely.", "The conductivity is a mean over directions, for the perfect lattice as it is at 0 K, whether or not that survives to this temperature.", "The force constants were fitted to the forces in 64 randomly displaced supercells, without the long-range forces of Born charges, which need a gap.", "The forces are those of the antiferromagnetic state that was calculated, at 0 K. Heat that the spins carry is left out, and so is their scattering of phonons. That scattering would lower the lattice's part, above all where the spins are disordered.", "The strongest bonds set the cubic forces' share, which says little of a loosely held atom.", "The carriers' medians are weighted by the heat that each mode carries, and that of the free path needn't be the product of the other two. These medians follow whichever modes still carry the heat, so more scattering can raise them.", "Branches are counted from the lowest at each wavevector.", "The phonons' mesh has 770 wavevectors, and a listed mode's share of the heat is that of all its equivalent wavevectors together. The modes nearest Γ also stand for the longer waves that the mesh misses, so their shares, and those of the lowest frequencies, depend on the mesh. The four-phonon rates are sampled at random, so the lifetime and share of a mode that is scattered mostly that way can be far off.", "Tunnelling between branches is in the conductivity, and is left out of the shares of the heat and of the medians.", "An element's sites are numbered in the order in which the structure lists them.", "The heat capacity and the diffusivity too are the vibrations' alone.", "The supercells' electrons are smeared by 0.2 eV, which weakens any anomaly that comes from the Fermi surface.", "Wavevectors q are in the reciprocal axes of the conventional cell.", "The remaining notes are on the crystal's structure and ground state.", "r²SCAN+U can choose the wrong magnetic order, or give one to a crystal that really has none."], "caution": "Some of these results are doubtful; see the notes after them.", "structure": {"cell": {"a": 9.659, "b": 6.962, "c": 4.182, "beta": 90.98}, "sites": [["V", "4i", 0.38, 0, 0.7494], ["Mo", "2a", 0, 0, 0], ["F", "4i", 0.18, 0, 0.7447], ["F", "4i", 0.4068, 0, 0.2477], ["F", "8j", 0.1013, 0.2192, 0.243]], "relaxed_in": "r²SCAN+U (U = 1 eV on V and 2.7 eV on Mo)", "starting_structure": "a calculated one from the Alexandria database"}, "values": {"conductivity_W_per_m_K": 2.9, "conductivity_by_axis_W_per_m_K": {"a": 2.7, "b": 3.6, "c": 2.4}, "principal_conductivities_W_per_m_K": [2.2, 2.9, 3.6], "isotopically_pure_conductivity_W_per_m_K": 2.9, "conductivity_in_100_nm_grains_W_per_m_K": 2.5, "conductivity_by_axis_within_one_100_nm_grain_W_per_m_K": {"a": 2.3, "b": 3.1, "c": 2.1}, "frequency_below_which_heat_is_carried_in_100_nm_grains_cm-1": {"50%": 70, "90%": 269}, "percent_of_heat_by_the_lowest_three_branches_in_100_nm_grains": 67, "lattice_thermal_diffusivity_mm2_per_s": 0.93, "isochoric_heat_capacity_MJ_per_m3_K": 3.09, "heat_carriers": {"median_free_path_nm": 10, "median_speed_km_per_s": 2.6, "median_lifetime_ps": 3.8, "percent_of_heat_capacity_that_carries_half_the_heat": 1.1}, "frequency_below_which_heat_is_carried_cm-1": {"50%": 61, "90%": 235}, "percent_of_heat_by_frequency_cm-1": {"0 to 50": 38, "50 to 100": 34, "100 to 150": 10, "150 to 200": 6, "200 to 250": 3, "250 to 300": 3, "300 to 350": 2, "over 350": 5}, "percent_of_heat_by_branch": {"1": 28, "2": 28, "3": 16, "4": 5, "5": 3, "6": 2, "7 to 33": 19}, "modes_that_carry_the_most_heat": [{"branch": 1, "at": "q = (0, 0, 1/11)", "equivalent_wavevectors": 2, "frequency_cm-1": 15, "speed_km_per_s": 3.1, "lifetime_ps": 43, "percent_of_heat": 2.7}, {"branch": 1, "at": "q = (0, 1/7, 1/11)", "equivalent_wavevectors": 4, "frequency_cm-1": 22, "speed_km_per_s": 3.0, "lifetime_ps": 24, "percent_of_heat": 2.3}, {"branch": 3, "at": "q = (0, 1/7, 0)", "equivalent_wavevectors": 2, "frequency_cm-1": 46, "speed_km_per_s": 6.4, "lifetime_ps": 7.2, "percent_of_heat": 1.8}, {"branch": 3, "at": "q = (1/5, 0, 0)", "equivalent_wavevectors": 2, "frequency_cm-1": 41, "speed_km_per_s": 5.7, "lifetime_ps": 8.6, "percent_of_heat": 1.7}, {"branch": 2, "at": "q = (1/5, 1/7, 0)", "equivalent_wavevectors": 4, "frequency_cm-1": 38, "speed_km_per_s": 3.9, "lifetime_ps": 11, "percent_of_heat": 1.7}, {"branch": 3, "at": "q = (1/5, 1/7, 0)", "equivalent_wavevectors": 4, "frequency_cm-1": 53, "speed_km_per_s": 5.4, "lifetime_ps": 5.4, "percent_of_heat": 1.6}, {"branch": 2, "at": "q = (0, 1/7, 0)", "equivalent_wavevectors": 2, "frequency_cm-1": 19, "speed_km_per_s": 2.8, "lifetime_ps": 34, "percent_of_heat": 1.6}, {"branch": 1, "at": "q = (0, 1/7, 0)", "equivalent_wavevectors": 2, "frequency_cm-1": 15, "speed_km_per_s": 2.2, "lifetime_ps": 51, "percent_of_heat": 1.5}], "heat_capacity_weighted_anharmonic_linewidth_percent_of_frequency": 5.5, "cubic_forces_at_classical_thermal_displacements_percent_of_harmonic": 28, "four_phonon_percent_of_heat_carrying_phonons_scattering": 17, "tunnelling_percent_of_conductivity": 21}, "ground_state": {"method": "r²SCAN+U", "program": "dft", "energy_above_hull_meV_per_atom": 70, "magnetic_order": "antiferromagnetic", "kind_of_order_is_decided_in_this_method": false}, "notes_on_the_results": {"notes": ["The direction of the lowest principal value lies 26° from the normal to a and b.", "In r²SCAN+U the crystal has no gap, or one of under 0.1 eV. Heat that electrons carry, which is most of a good metal's, is left out, and so is their scattering of phonons. In our test, InAs, InSb and black phosphorus, whose calculated gaps are under 0.1 eV, came within 13% of their measured conductivities. Cu, TiC and θ-TaN came within 15% of the lattice's part in published calculations that have that scattering, but W was 4 times as high. Al was about 2 to 3.5 times as high as published even without it. TiN, HfN, TaC and NbC, which were checked for their high values, were 4 to 9 times as high as published lattice parts.", "The conductivity would be 18% higher without four-phonon scattering, and unchanged in the relaxation-time approximation.", "Our own correction for the longest sound waves, which phono3py's mesh samples poorly, gives 10% of the conductivity.", "The grains' walls are taken to scatter every phonon. The conductivity in grains includes 0.60 W/(m K) of tunnelling, which was calculated again with the walls' scattering added to the modes' widths. The values by axis within one grain include tunnelling.", "Tunnelling isn't calculated again for the mean values without four-phonon scattering and with one isotope of each element, but is held at 0.60 W/(m K).", "By the fitted force constants, the lowest optical mode at Γ is 83 cm⁻¹, with 100% of its kinetic energy on F (58% on F3 and 36% on F1); and the lowest mode of the waves that double the cell, at the zone-boundary point q = (1, 0, 0), is 52 cm⁻¹, moving the atoms mostly along c, with 41% of its kinetic energy on F (25% on F3), 38% on Mo and 20% on V. A mode can be low because its atoms are heavy, so these shares needn't show which atom is held most loosely.", "At 600 K its phonons are strongly damped. Heat then also shifts their frequencies, which is left out, and can change the value by a third or more.", "A separate calculation of its harmonic spectrum, by frozen waves, found no imaginary mode at its own wavevectors.", "The remaining notes are on the crystal's structure and ground state.", "The lowest calculated mixture of competing phases rests on the fitted energy of Mo, with which that metal's compounds are usually off by 0.1 eV for each of its atoms, and seldom by over 0.3. Alloys and other metal-rich compounds of Mo are left out in r²SCAN+U, and one of them might lower the mixture.", "The magnetic order is undecided, since the lowest states are too close to rank with confidence.", "The ground state's Fermi level lies less than 0.1 eV above a gap of about 0.9 eV, with 2 electrons between them for every 22 atoms, and about 0.1 eV below a gap of about 2.4 eV, with 2 holes between them for every 22 atoms.", "The crystal comes out as a metal with its U, which suits insulators: a U favours moments, and an order of charges or orbitals that would open a gap can be missed."]}, "run_times": {"this_property": ["Drawing of randomly displaced supercells: 3 s on 4 vCPUs (AMD EPYC).", "r²SCAN+U single point, 68 runs (spin-polarised): from 65 s (66 atoms, 24 k-points) to 23 min (110 atoms, 48 k-points) on 16 vCPUs, summing to 6.6 h.", "phono3py and FourPhonon, phonon Boltzmann transport with three-phonon scattering and randomly sampled four-phonon processes, after a fit of force constants to given forces (11 atoms, 770 three-phonon q-points): 5.5 min on 16 vCPUs (AMD EPYC).", "Together these used 107 vCPU-hours."]}}